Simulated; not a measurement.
{"formula": "Sr5Mn5O13", "space_group": "P4/m", "property": "dielectric response", "method": {"name": "r²SCAN+U (U = 1.7 eV on Mn) finite displacements for the vibrations and the Born charges, by forces and Berry phases, and PBEsol+U (U = 3.9 eV on Mn) perturbation theory for the electronic permittivity, at 0 K, in its magnetic order and averaged over that order's domains", "program": "dft", "known_error": "In our tests on magnetic insulators, nearly all with a U, PBEsol's electronic permittivity on its own structures was typically 17% above the measured one (17 crystals, whose mean errors ran from 5 to 40%), and in CrN, where it stood in as it does here, both permittivities were about 35% above those of one measured film."}, "notes": ["The indices and the reflectance, at normal incidence, hold well below the gap and above the vibrations, and the polarisability is by Clausius and Mossotti's relation. A single permittivity is a mean over directions, and the single index and the reflectance follow from the mean electronic permittivity. The principal indices are listed lowest first, and the birefringence is their spread.", "Tensors have x along a and y in the plane of a and b, and a Born tensor is that of the atom at its site's listed position, with a row for each direction of the field. An element's sites are numbered in the structure's order.", "The listed frequencies are harmonic, at Γ and transverse, with each degenerate set given once. Stability away from Γ wasn't calculated.", "The remaining notes are on the crystal's structure and ground state.", "In our tests on oxides, the gap in r²SCAN with a U missed measured ones by 0.5 eV on average, and was about as often too wide as too narrow.", "r²SCAN+U can choose the wrong magnetic order, or give one to a crystal that really has none."], "caution": "Some of these results are doubtful; see the notes after them.", "structure": {"cell": {"a": 8.622, "c": 3.812}, "sites": [["Sr", "1a", 0, 0, 0], ["Sr", "4j", 0.2177, 0.3846, 0], ["Mn", "1d", 0.5, 0.5, 0.5], ["Mn", "4k", 0.0985, 0.6942, 0.5], ["O", "1c", 0.5, 0.5, 0], ["O", "4j", 0.0877, 0.6677, 0], ["O", "4k", 0.0981, 0.2136, 0.5], ["O", "4k", 0.2901, 0.5728, 0.5]], "relaxed_in": "r²SCAN+U (U = 1.7 eV on Mn)", "starting_structure": "a measured one from the Crystallography Open Database"}, "values": {"static_permittivity": 22.6, "electronic_permittivity": 7.51, "ionic_permittivity": 15.0, "refractive_index": 2.74, "principal_refractive_indices": [2.624, 2.796, 2.796], "birefringence": 0.172, "reflectance_below_the_gap": 0.216, "electronic_polarisability_Å3_per_formula_unit": 46.3, "static_permittivity_tensor": [[22.1, 0, 0], [0, 22.1, 0], [0, 0, 23.5]], "electronic_permittivity_tensor": [[7.82, 0, 0], [0, 7.82, 0], [0, 0, 6.89]], "born_charges_e": [{"site": "Sr1", "mean": 2.33, "tensor": [[2.21, -0.6, 0], [0.6, 2.21, 0], [0, 0, 2.57]]}, {"site": "Sr2", "mean": 2.57, "tensor": [[2.65, 0.75, 0], [0.38, 2.68, 0], [0, 0, 2.39]]}, {"site": "Mn1", "mean": 6.15, "tensor": [[5.82, 1.12, 0], [-1.12, 5.82, 0], [0, 0, 6.82]]}, {"site": "Mn2", "mean": 3.44, "tensor": [[3.49, -1.5, 0], [-1.01, 2.26, 0], [0, 0, 4.56]]}, {"site": "O1", "mean": -3.07, "tensor": [[-1.51, -0.14, 0], [0.14, -1.51, 0], [0, 0, -6.17]]}, {"site": "O2", "mean": -2.53, "tensor": [[-1.49, 0, 0], [-0.14, -1.71, 0], [0, 0, -4.39]]}, {"site": "O3", "mean": -1.87, "tensor": [[-2.43, 0.37, 0], [-0.17, -1.57, 0], [0, 0, -1.61]]}, {"site": "O4", "mean": -2.96, "tensor": [[-4.6, 1.3, 0], [2.04, -2.53, 0], [0, 0, -1.75]]}], "infrared_active_frequencies_cm-1": [94, 101, 143, 165, 187, 199, 221, 245, 273, 289, 310, 331, 346, 365, 455, 485, 534, 556, 620], "permittivity_that_each_adds": [0.41, 1.39, 1.44, 1.06, 0.57, 0.48, 0.0, 0.15, 0.17, 2.87, 1.54, 0.85, 0.68, 0.91, 0.15, 0.03, 1.26, 0.98, 0.1], "other_optical_frequencies_cm-1": [101, 124, 127, 129, 150, 161, 165, 175, 192, 192, 204, 225, 233, 251, 296, 310, 324, 330, 333, 348, 359, 381, 428, 440, 545, 546, 554, 568, 626, 682], "highest_polar_longitudinal_frequency_cm-1": 718}, "ground_state": {"method": "r²SCAN+U", "program": "dft", "energy_above_hull_meV_per_atom": 4, "magnetic_order": "antiferromagnetic"}, "notes_on_the_results": {"notes": ["Perturbation theory here doesn't take r²SCAN with spin, so the electronic permittivity is PBEsol+U's, on the same structure. HSE06 gave no electronic permittivity. The response to a field didn't converge with the k-points of our usual mesh, and no finer one was run. So PBEsol stood in for HSE06, with a U of 3.9 eV on Mn. In our tests PBEsol+U's value was 8 to 34% above HSE06's in seven magnets, and 81% in one with a narrow gap, so it doesn't compare well with another crystal's in HSE06.", "Of the 15.0 that the ions add to the mean permittivity, 2.87 comes from the vibration at 289 cm⁻¹ (kinetic energy 72% O and 27% Mn), 1.54 from that at 310 cm⁻¹ (71% O and 27% Mn) and 1.44 from that at 143 cm⁻¹ (74% Sr, 15% Mn and 11% O). The lowest vibration that adds 0.1 or more is at 94 cm⁻¹ (97% Sr), and adds 0.41. The polar vibrations' mean frequency, weighted by what each adds and taken over inverse squares, is 193 cm⁻¹.", "The lowest optical vibration's kinetic energy is 97% Sr, and the highest one's 95% O.", "With so narrow a gap the electronic permittivity can be far off.", "Whether it has a gap depends on its magnetic state, since it is a metal in at least one other that was tried.", "The structure's symmetry forbids piezoelectricity.", "For comparison, the crystal was relaxed again and calculated wholly in PBEsol, with a U of 3.9 eV on Mn. Its volume there is 1.0% smaller. That gives a mean electronic permittivity of 7.49 and a static one of 23.4, with the lowest vibration at 85 cm⁻¹. That relaxation, and any run in PBEsol with phonons or Berry phases, count in this record's times, but not in its values."]}, "run_times": {"this_property": ["r²SCAN+U finite-difference Γ-point phonons with their ground state (46 atoms, 45 k-points, spin-polarised): 3.1 h on 16 vCPUs (AMD EPYC).", "r²SCAN+U single point with Berry-phase polarisation, 47 runs (46 atoms, 5×5×5 k-mesh, spin-polarised): 8.0 to 17 min each on 32 vCPUs (AMD EPYC), summing to 10 h.", "HSE06 single point (46 atoms, 18 k-points, spin-polarised): 24 min on 16 vCPUs (AMD EPYC).", "HSE06 DFPT permittivity and Born charges with their ground state (46 atoms, 18 k-points, spin-polarised): 2.5 h on 32 vCPUs (AMD EPYC).", "PBEsol+U single point, 5 runs (46 atoms, spin-polarised): from 14 s (18 k-points) to 43 s (128 k-points) on 16 vCPUs (AMD EPYC), summing to 2.2 min.", "PBEsol+U search for the lowest filling of the orbitals (46 atoms, 9 k-points, spin-polarised, light settings): 18 s on 4 vCPUs (AMD EPYC).", "PBEsol+U single point with band energies, 5 runs (46 atoms, 75 k-points, spin-polarised): from 44 s (bands at 11 k-points) to 1.9 min (bands at 108 k-points) on 16 vCPUs (AMD EPYC), summing to 6.8 min.", "PBEsol+U DFPT permittivity and Born charges with their ground state (46 atoms, 45 k-points, 128-point k-mesh for the field's response in a reduced basis, spin-polarised): 18 min on 32 vCPUs (Intel Xeon).", "PBEsol+U relaxation (46 atoms, 32 k-points, spin-polarised, 6 steps): 49 s on 16 vCPUs (AMD EPYC).", "PBEsol+U DFPT Γ-point phonons, permittivity and Born charges with their ground state (46 atoms, 45 k-points, spin-polarised): 5.5 h on 32 vCPUs (AMD EPYC).", "Together these used 642 vCPU-hours."]}}